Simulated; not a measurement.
{"formula": "C12H8N2O4S3", "space_group": "P-1", "property": "relaxed structure and formation energy", "method": {"name": "r²SCAN+rVV10", "program": "dft", "known_error": "On molecular and organic crystals with hydrogen in our tests, none with a Hubbard U, it put 14 formation energies 0.1 eV per atom below their measured enthalpies, and made volumes 5% too small, on average. Its competing phases and elements may have used any of our builds. Put on one zero, their energies agreed within 0.13 meV per atom in nine of ten, but about one magnetic run in fifty ended in another state."}, "notes": ["The hull is built from a list of measured and predicted phases of these elements, in the same method. Most of those were relaxed by a learned potential and then loosely by DFT, which in a few left the potential's cell as it was.", "The formation energy leaves out zero-point energy, which matters with so much hydrogen.", "The cohesive energy is relative to free atoms, and not to free molecules.", "An organic compound can lie far above the hull and still keep, since its bonds change only over high barriers.", "The groups are judged by their atoms' distances, and leave out bonds to metals.", "A label such as C1 counts that element's sites, in the structure's order.", "The formation energy is relative to graphite, H₂ molecules, O₂ molecules, N₂ molecules and orthorhombic S₈.", "Our list of phases has no other structure of this formula, so none was compared.", "In a crystal of molecules, the gap in r²SCAN+rVV10 was typically 35 to 45% narrower than by G₀W₀ in our tests."], "structure": {"cell": {"a": 7.734, "b": 7.823, "c": 12.749, "alpha": 72.47, "beta": 75.23, "gamma": 62.25}, "sites": [["C", "2i", 0.0748, 0.2701, 0.4756], ["C", "2i", 0.0762, 0.395, 0.3712], ["C", "2i", 0.115, 0.1757, 0.1435], ["C", "2i", 0.1542, 0.0421, 0.0794], ["C", "2i", 0.1695, 0.3298, 0.0967], ["C", "2i", 0.2233, 0.2014, 0.5427], ["C", "2i", 0.2279, 0.4535, 0.3302], ["C", "2i", 0.2442, 0.0634, 0.9705], ["C", "2i", 0.2604, 0.3514, 0.9871], ["C", "2i", 0.2995, 0.2194, 0.9206], ["C", "2i", 0.3761, 0.2609, 0.4979], ["C", "2i", 0.3787, 0.3837, 0.3939], ["H", "2i", 0.0459, 0.5544, 0.674], ["H", "2i", 0.0443, 0.1584, 0.2286], ["H", "2i", 0.1144, 0.9185, 0.1145], ["H", "2i", 0.1434, 0.4375, 0.1423], ["H", "2i", 0.2313, 0.5518, 0.2498], ["H", "2i", 0.2746, 0.9552, 0.9239], ["H", "2i", 0.4961, 0.2106, 0.5445], ["H", "2i", 0.5006, 0.4253, 0.3628], ["O", "2i", 0.096, 0.8872, 0.3915], ["O", "2i", 0.2163, 0.721, 0.5457], ["O", "2i", 0.2811, 0.6255, 0.0053], ["O", "2i", 0.3792, 0.5458, 0.8447], ["N", "2i", 0.0894, 0.7818, 0.4857], ["N", "2i", 0.3101, 0.5177, 0.9437], ["S", "2i", 0.2109, 0.055, 0.6786], ["S", "2i", 0.4142, 0.2505, 0.7811], ["S", "2i", 0.4658, -0.0013, 0.7331]], "relaxed_in": "r²SCAN+rVV10", "before_relaxation": {"source": "a measured one from the Crystallography Open Database", "space_group": "P-1", "cell": {"a": 7.839, "b": 7.969, "c": 13.113, "alpha": 72.4, "beta": 75.15, "gamma": 63.17}, "sites": [["C", "2i", 0.0743, 0.2671, 0.4791], ["C", "2i", 0.0792, 0.3814, 0.3765], ["C", "2i", 0.1388, 0.1557, 0.1358], ["C", "2i", 0.1729, 0.0317, 0.0724], ["C", "2i", 0.1839, 0.3131, 0.0899], ["C", "2i", 0.2186, 0.2044, 0.5435], ["C", "2i", 0.2297, 0.436, 0.3338], ["C", "2i", 0.2504, 0.0614, 0.9655], ["C", "2i", 0.2611, 0.3432, 0.9824], ["C", "2i", 0.2968, 0.2197, 0.9166], ["C", "2i", 0.3702, 0.2606, 0.4974], ["C", "2i", 0.376, 0.3735, 0.3944], ["H", "2i", 0.0229, 0.5769, 0.664], ["H", "2i", 0.0868, 0.1324, 0.2099], ["H", "2i", 0.1418, 0.923, 0.1035], ["H", "2i", 0.1603, 0.4012, 0.1323], ["H", "2i", 0.2332, 0.5157, 0.2635], ["H", "2i", 0.2726, 0.9725, 0.924], ["H", "2i", 0.4727, 0.2195, 0.5373], ["H", "2i", 0.482, 0.4091, 0.365], ["O", "2i", 0.1038, 0.8792, 0.3886], ["O", "2i", 0.2133, 0.7274, 0.5389], ["O", "2i", 0.2754, 0.6166, 0.0016], ["O", "2i", 0.3611, 0.5532, 0.8436], ["N", "2i", 0.0929, 0.7835, 0.4799], ["N", "2i", 0.3031, 0.5158, 0.9398], ["S", "2i", 0.2054, 0.0653, 0.6781], ["S", "2i", 0.3994, 0.26, 0.7778], ["S", "2i", 0.4535, 0.0164, 0.7291]]}}, "values": {"formation_energy_eV_per_atom": -0.03, "energy_above_hull_meV_per_atom": 446, "cohesive_energy_eV_per_atom": 4.91, "band_gap_eV": 2.08, "gap_is_direct": true, "least_direct_gap_eV": 2.08, "density_g_per_cm3": 1.75, "volume_Å3_per_atom": 11.12, "magnetic_order": "none", "covalent_groups_of_non_metals_per_formula_unit": {"C12H8N2O4S3": 1}, "dimensions_of_bonding": 0, "is_polar": false, "nearest_neighbours_Å": {"C–H": 1.08, "O–N": 1.23, "C–C": 1.38, "C–S": 1.77, "S–S": 2.07}, "neighbours": {"C1 and C9": "2 C at 1.39 to 1.41 Å and 1 N at 1.44 Å", "C2, C3, C4, C5, C7, C8, C11 and C12": "1 H at 1.08 Å and 2 C at 1.38 to 1.40 Å (C–C–C 119 to 121°)", "C6 and C10": "2 C at 1.40 to 1.41 Å (116 to 117° apart) and 1 S at 1.77 Å", "H1, H2, H3, H4, H5, H6, H7 and H8": "1 C at 1.08 Å", "O1, O2, O3 and O4": "1 N at 1.23 to 1.24 Å", "N1 and N2": "2 O at 1.23 to 1.24 Å (123° apart) and 1 C at 1.44 Å", "S1 and S2": "1 C at 1.77 Å and 1 S at 2.07 Å (C–S–S 104°)", "S3": "2 S at 2.07 Å (107° apart)"}, "lowest_mixture_of_other_formulas": [{"formula": "(NH4)2SO4", "space_group": "Pna2_1", "share_of_atoms": 0.517, "formation_energy_eV_per_atom": -0.92, "structure_is_from": "the Materials Project"}, {"formula": "C", "share_of_atoms": 0.414}, {"formula": "S", "share_of_atoms": 0.069}], "energy_above_that_mixture_meV_per_atom": 446}, "measured": ["Measured at 298 K: a = 7.839 Å, b = 7.969 Å, c = 13.113 Å, α = 72.40°, β = 75.15° and γ = 63.17° (Howie and Wardell, Acta Crystallographica C, 1996; COD 2004965). The relaxed volume is 6.5% smaller. In the measured cell, the relaxed fractional coordinates put every atom but H within 0.21 Å of its measured place, and every H within 0.38 Å. A measured place of H is often rough, above all where it was found with X-rays, which hardly see H and put it too near the atom that it is bonded to."], "notes_on_the_results": {"notes": ["DFT reaches this structure both by itself and after a learned potential has taken the relaxation's first steps. No distortion of lower symmetry was looked for, except any that an order of spins or orbitals brings, so the crystal may be unstable against one.", "Its volume ends 7% smaller than in the measured structure from which it began. The calculation leaves out thermal and zero-point expansion.", "The strongest bonds, judged by their lengths, form separate C₁₂H₈O₄N₂S₃ groups, and the shortest contact between those is H–H at 2.22 Å. Between atoms other than H it is O–N at 3.00 Å.", "No moments survive from a start with parallel spins.", "The band gap is direct, at the zone-boundary point k = (0, 0.5, 0). Here k is in the reciprocal axes of the conventional cell."]}, "run_times": {"relaxation_and_ground_state": ["The learned potential PET-MAD, first guess at the structure, which DFT may not use (58 atoms): 50 s on 4 vCPUs (AMD EPYC).", "r²SCAN+rVV10 single point, 2 runs (58 atoms, 18 k-points, spin-polarised): 12 to 20 s each on 16 vCPUs.", "r²SCAN+rVV10 relaxation, 4 runs (58 atoms): from 15 s (12 k-points, 8 steps) to 60 s (18 k-points, 12 steps) on 16 vCPUs (Intel Xeon), summing to 2.2 min.", "r²SCAN+rVV10 single point with band energies, 2 runs (58 atoms, 18 k-points): 36 s (bands at 95 k-points) and 37 s (bands at 61 k-points) on 16 vCPUs (Intel Xeon).", "Together these used 66 vCPU-minutes."]}}